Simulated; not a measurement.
{"formula": "C6H11N15O6", "space_group": "P-1", "property": "relaxed structure and formation energy", "method": {"name": "r²SCAN+rVV10", "program": "dft", "known_error": "On molecular and organic crystals with hydrogen in our tests, none with a Hubbard U, it put 14 formation energies 0.1 eV per atom below their measured enthalpies, and made volumes 5% too small, on average. Its competing phases and elements may have used any of our builds. Put on one zero, their energies agreed within 0.13 meV per atom in nine of ten, but about one magnetic run in fifty ended in another state."}, "notes": ["The hull is built from a list of measured and predicted phases of these elements, in the same method. Most of those were relaxed by a learned potential and then loosely by DFT, which in a few left the potential's cell as it was.", "The formation energy leaves out zero-point energy, which matters with so much hydrogen, and in our tests those of compounds rich in N–H bonds lay 0.06 to 0.19 eV per atom below their measured enthalpies.", "The cohesive energy is relative to free atoms, and not to free molecules.", "An organic compound can lie far above the hull and still keep, since its bonds change only over high barriers.", "The groups are judged by their atoms' distances, and leave out bonds to metals.", "A label such as C1 counts that element's sites, in the structure's order.", "The formation energy is relative to graphite, H₂ molecules, O₂ molecules and N₂ molecules.", "Our list of phases has no other structure of this formula, so none was compared."], "caution": "Some of these results are doubtful; see the notes after them.", "structure": {"cell": {"a": 7.11, "b": 10.457, "c": 10.819, "alpha": 112.3, "beta": 97.22, "gamma": 98.85}, "sites": [["C", "2i", 0.0105, 0.3139, 0.1963], ["C", "2i", 0.0686, 0.9079, 0.6294], ["C", "2i", 0.1029, 0.8067, 0.8031], ["C", "2i", 0.1578, 0.8926, 0.9426], ["C", "2i", 0.3006, 0.8393, 0.5436], ["C", "2i", 0.3096, 0.5119, 0.8611], ["H", "2i", 0.04, 0.7107, 0.2341], ["H", "2i", 0.1101, 0.2133, 0.8258], ["H", "2i", 0.1348, 0.9878, 0.398], ["H", "2i", 0.1498, 0.0478, 0.266], ["H", "2i", 0.1755, 0.4467, 0.9908], ["H", "2i", 0.2575, 0.3784, 0.6645], ["H", "2i", 0.3201, 0.7559, 0.1184], ["H", "2i", 0.4086, 0.6154, 0.6503], ["H", "2i", 0.4676, 0.5092, 0.3634], ["H", "2i", 0.4955, 0.7028, 0.9284], ["H", "2i", 0.5193, 0.7049, 0.1532], ["O", "2i", 0.1463, 0.4302, 0.4218], ["O", "2i", 0.16, 0.5481, 0.2939], ["O", "2i", 0.3005, 0.0958, 0.131], ["O", "2i", 0.3515, 0.081, 0.9328], ["O", "2i", 0.4216, 0.8614, 0.3667], ["O", "2i", 0.4404, 0.2508, 0.5273], ["N", "2i", 0.0206, 0.3003, 0.0687], ["N", "2i", 0.0787, 0.0321, 0.3361], ["N", "2i", 0.0812, 0.828, 0.017], ["N", "2i", 0.1031, 0.289, 0.7893], ["N", "2i", 0.1111, 0.4395, 0.3118], ["N", "2i", 0.152, 0.833, 0.6932], ["N", "2i", 0.1643, 0.9117, 0.532], ["N", "2i", 0.1977, 0.4204, 0.8939], ["N", "2i", 0.2767, 0.0315, 0.0069], ["N", "2i", 0.3035, 0.7886, 0.6374], ["N", "2i", 0.3155, 0.4807, 0.7298], ["N", "2i", 0.3862, 0.6724, 0.0912], ["N", "2i", 0.4083, 0.6363, 0.9564], ["N", "2i", 0.4372, 0.8148, 0.4552], ["N", "2i", 0.4674, 0.5612, 0.7003]], "relaxed_in": "r²SCAN+rVV10", "before_relaxation": {"source": "a measured one from the Crystallography Open Database", "space_group": "P-1", "cell": {"a": 7.398, "b": 10.42, "c": 10.915, "alpha": 112.44, "beta": 95.97, "gamma": 99.09}, "sites": [["C", "2i", 0.0112, 0.3096, 0.1938], ["C", "2i", 0.069, 0.9056, 0.6282], ["C", "2i", 0.1007, 0.8096, 0.8048], ["C", "2i", 0.1555, 0.8926, 0.9415], ["C", "2i", 0.2954, 0.8399, 0.5451], ["C", "2i", 0.3079, 0.5107, 0.8605], ["H", "2i", 0.0171, 0.7028, 0.2249], ["H", "2i", 0.1058, 0.2232, 0.8108], ["H", "2i", 0.122, 0.9941, 0.385], ["H", "2i", 0.1286, 0.0458, 0.2754], ["H", "2i", 0.1849, 0.4384, 0.9746], ["H", "2i", 0.2414, 0.4112, 0.6675], ["H", "2i", 0.3247, 0.7427, 0.1153], ["H", "2i", 0.4137, 0.609, 0.6605], ["H", "2i", 0.4748, 0.4903, 0.3475], ["H", "2i", 0.4784, 0.6917, 0.9345], ["H", "2i", 0.4861, 0.6944, 0.1415], ["O", "2i", 0.1438, 0.4232, 0.4165], ["O", "2i", 0.1651, 0.5442, 0.2927], ["O", "2i", 0.3018, 0.0937, 0.1295], ["O", "2i", 0.3458, 0.0825, 0.9325], ["O", "2i", 0.4184, 0.8616, 0.3684], ["O", "2i", 0.4508, 0.2491, 0.5252], ["N", "2i", 0.0223, 0.2993, 0.069], ["N", "2i", 0.0778, 0.0381, 0.3404], ["N", "2i", 0.0815, 0.8294, 0.0173], ["N", "2i", 0.1023, 0.2907, 0.7855], ["N", "2i", 0.1125, 0.4344, 0.3091], ["N", "2i", 0.1501, 0.8359, 0.6944], ["N", "2i", 0.1619, 0.9091, 0.5303], ["N", "2i", 0.1978, 0.4198, 0.8926], ["N", "2i", 0.2752, 0.032, 0.0064], ["N", "2i", 0.3007, 0.7921, 0.6394], ["N", "2i", 0.3191, 0.4803, 0.7316], ["N", "2i", 0.3774, 0.6688, 0.089], ["N", "2i", 0.403, 0.6343, 0.9548], ["N", "2i", 0.4314, 0.8154, 0.4565], ["N", "2i", 0.4639, 0.5662, 0.7043]]}}, "values": {"formation_energy_eV_per_atom": -0.046, "energy_above_hull_meV_per_atom": 493, "cohesive_energy_eV_per_atom": 4.28, "band_gap_eV": 1.71, "gap_is_direct": false, "least_direct_gap_eV": 1.75, "density_g_per_cm3": 1.79, "volume_Å3_per_atom": 9.48, "magnetic_order": "none", "covalent_groups_of_non_metals_per_formula_unit": {"C5H2N9O6": 1, "CH9N6": 1}, "dimensions_of_bonding": 0, "is_polar": false, "nearest_neighbours_Å": {"H–N": 1.01, "O–N": 1.23, "C–N": 1.31, "N–N": 1.33, "C–C": 1.39}, "neighbours": {"C1 and C4": "2 N at 1.35 to 1.43 Å and 1 C at 1.39 to 1.40 Å", "C2 and C5": "3 N at 1.31 to 1.43 Å", "C3": "2 C at 1.39 and 1.40 Å and 1 N at 1.39 Å", "C6": "3 N (2 at 1.33 and 1 at 1.34 Å)", "H1, H6 and H9": "1 N at 1.01 to 1.02 Å, facing 1 O at 2.27 to 2.28 Å (N–H···O 120 to 130°)", "H2 and H7": "1 N at 1.02 Å, facing 1 N at 2.28 to 2.43 Å (N–H···N 125 to 137°)", "H3": "1 N at 1.02 Å, facing 1 N at 1.90 Å (N–H···N 162°)", "H4 and H10": "1 N at 1.01 to 1.02 Å, facing 1 O at 2.08 to 2.19 Å (N–H···O 124 to 176°)", "H5 and H8": "1 N at 1.02 Å, facing 1 N at 2.11 to 2.23 Å (N–H···N 126 to 155°)", "H11": "1 N at 1.01 Å, facing 1 N at 2.57 Å (N–H···N 125°)", "O1, O2, O3, O4, O5 and O6": "1 N at 1.23 to 1.24 Å", "N1, N3 and N10": "1 N at 1.33 to 1.36 Å and 1 C at 1.31 to 1.35 Å (N–N–C 101 to 108°)", "N2": "2 H at 1.01 and 1.02 Å (121° apart) and 1 C at 1.32 Å", "N4, N12 and N15": "2 H at 1.01 to 1.02 Å (107 to 109° apart) and 1 N at 1.40 to 1.41 Å", "N5, N9 and N14": "2 O at 1.23 to 1.24 Å (124 to 125° apart) and 1 C at 1.42 to 1.43 Å", "N6": "1 N at 1.36 Å and 2 C at 1.37 and 1.39 Å", "N7": "2 C at 1.33 and 1.34 Å (102° apart)", "N8, N11 and N13": "1 H at 1.02 Å, 1 C at 1.33 to 1.34 Å and 1 N at 1.40 to 1.41 Å (C–N–N 118 to 119°)"}, "lowest_mixture_of_other_formulas": [{"formula": "NH4HCO3", "space_group": "Pccn", "share_of_atoms": 0.461, "formation_energy_eV_per_atom": -0.965, "structure_is_from": "the Materials Project"}, {"formula": "N2", "space_group": "P4_2/mnm", "share_of_atoms": 0.329, "formation_energy_eV_per_atom": -0.047, "structure_is_from": "the Materials Project"}, {"formula": "NH4CH2O2N", "space_group": "Ibam", "share_of_atoms": 0.109, "formation_energy_eV_per_atom": -0.731, "structure_is_from": "the Materials Project"}, {"formula": "C", "share_of_atoms": 0.102}], "energy_above_that_mixture_meV_per_atom": 493}, "measured": ["Measured at 104 K: a = 7.398 Å, b = 10.420 Å, c = 10.915 Å, α = 112.44°, β = 95.97° and γ = 99.09° (Li et al., Dalton transactions, 2016; COD 7040877). The relaxed volume is 4.6% smaller. In the measured cell, the relaxed fractional coordinates put every atom but H within 0.09 Å of its measured place, and every H within 0.37 Å. A measured place of H is often rough, above all where it was found with X-rays, which hardly see H and put it too near the atom that it is bonded to.", "Measured: volume 9.94 Å³/atom (104 K, diffraction)."], "notes_on_the_results": {"notes": ["DFT reaches this structure both by itself and after a learned potential has taken the relaxation's first steps. No distortion of lower symmetry was looked for, except any that an order of spins or orbitals brings, so the crystal may be unstable against one.", "The strongest bonds, judged by their lengths, form separate C₅H₂O₆N₉ and CH₉N₆ groups, and the shortest contact between those is H–N at 1.90 Å. That joins two of one kind of part, and not parts of different kinds. Between atoms other than H it is O–N at 2.84 Å.", "No moments survive from a start with parallel spins.", "The band gap is indirect, from the zone-boundary point k = (0.5, −0.5, 0) to the zone-boundary point k = (0.5, −0.5, 0.5). The least direct gap lies at a point near k = (0.53, −0.37, 0.16). Here k is in the reciprocal axes of the conventional cell.", "In our tests on crystals of molecules, so narrow a gap in r²SCAN+rVV10 was typically 25 to 40% narrower than HSE06's, which may itself be too narrow."]}, "run_times": {"relaxation_and_ground_state": ["The learned potential PET-MAD, first guess at the structure, which DFT may not use (76 atoms): 60 s on 4 vCPUs (AMD EPYC).", "r²SCAN+rVV10 single point, 2 runs (76 atoms, 12 k-points, spin-polarised): 23 to 26 s each on 16 vCPUs (Intel Xeon).", "r²SCAN+rVV10 relaxation, 4 runs (76 atoms): from 18 s (16 k-points, 2 steps) to 55 s (12 k-points, 17 steps) on 16 vCPUs (Intel Xeon), summing to 2.5 min.", "r²SCAN+rVV10 single point with band energies, 3 runs (76 atoms, 16 k-points): from 31 s (bands at 45 k-points) to 45 s (bands at 67 k-points) on 16 vCPUs (Intel Xeon), summing to 1.9 min.", "Together these used 88 vCPU-minutes."]}}